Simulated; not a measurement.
{"formula": "RbFeMo2O8", "space_group": "P-3", "property": "orbital make-up of the electronic states", "method": {"name": "r²SCAN+U (U = 2.5 eV on Fe and 2.7 eV on Mo), with Löwdin's projections of the states", "program": "our DFT code", "known_error": "In our tests on eleven compounds of Cr to Ni, VASP's U, which acts on other orbitals than our DFT code's, gave the d states 1 to 9 points more of the valence edge, in one made the lowest empty state another band's, and moved the d states' centre up by up to 0.4 eV and the anion's p down by up to 0.6 in the five where those were compared, while another choice of orbitals often changes a share by 10 to 60% of itself."}, "notes": ["Our DFT code projects the states on free atoms' orbitals, made orthogonal by Löwdin's method, and our own script averages over energy, so counts and shares are approximate.", "A shell's centre is the mean energy of the middle 80% of its filled states, over all its element's atoms, and its marks are the means around their 10% and 90% points. Its count includes its share of the bonds, so a formally empty shell has one too.", "What a shell has below the lowest energy that is counted, as in the 2s bands of N, O and F, is left out, so its count can be short.", "Energies are from the valence-band top, and states are counted down to −12 eV, or −17 for Rb 4p. A shell may have gaps between its marks, so its centre is a mean and needn't be a level. Weight in a distant band can pull a mark far out, and the centre too.", "The U lowers the filled states of the shell that it acts on and raises the empty ones, so these figures depend on its size.", "The shares of the highest filled and the lowest empty state are means over any states that are degenerate with them. Those within 0.3 eV can differ, since a flatter band nearby can outweigh that state.", "The rest of the states lies in shells that aren't named, such as most elements' outer s, or in no orbital, as between the atoms. Most metals' empty p shells aren't projected on, so their neighbours' counts and shares take in part of that weight.", "These states are calculated without spin–orbit coupling, which would split Rb 4p.", "The remaining notes are on the crystal's structure and ground state.", "In our tests on oxides, the gap in r²SCAN with a U missed measured ones by 0.5 eV on average, and was about as often too wide as too narrow.", "r²SCAN+U can choose the wrong magnetic order, or give one to a crystal that really has none."], "values": {"filled_shells": {"Rb 4p": {"electrons_per_atom": 6.0, "centre_eV": -8.06, "lower_mark_eV": -8.1, "upper_mark_eV": -8.0}, "Fe 3d": {"electrons_per_atom": 5.5, "centre_eV": -5.38, "lower_mark_eV": -6.5, "upper_mark_eV": -1.4}, "Mo 4d": {"electrons_per_atom": 3.4, "centre_eV": -3.43, "lower_mark_eV": -4.6, "upper_mark_eV": -2.3}, "O 2p": {"electrons_per_atom": 4.8, "centre_eV": -1.87, "lower_mark_eV": -4.3, "upper_mark_eV": -0.3}}, "shares_within_0.3_eV_of_the_valence_band_top_percent": {"O 2p": 90, "Fe 3d": 6, "Mo 4d": 1, "the rest": 3}, "shares_within_0.3_eV_of_the_conduction_band_bottom_percent": {"Fe 3d": 81, "Mo 4d": 9, "O 2p": 9, "the rest": 1}, "shares_of_the_highest_filled_state_percent": {"O 2p": 87, "Fe 3d": 9, "Mo 4d": 1, "the rest": 3}, "shares_of_the_lowest_empty_state_percent": {"Fe 3d": 78, "Mo 4d": 14, "O 2p": 6, "the rest": 2}}, "structure": {"cell": {"a": 5.603, "c": 7.579}, "sites": [["Rb", "1a", 0, 0, 0], ["Fe", "1b", 0, 0, 0.5], ["Mo", "2d", "1/3", "2/3", 0.2726], ["O", "2d", "1/3", "2/3", 0.0454], ["O", "6g", 0.1014, 0.3242, 0.3443]], "relaxed_in": "r²SCAN+U (U = 2.5 eV on Fe and 2.7 eV on Mo)", "starting_structure": "a calculated one from the Materials Project"}, "ground_state": {"method": "r²SCAN+U", "program": "our DFT code", "energy_above_hull_meV_per_atom": 0, "magnetic_order": "antiferromagnetic"}, "notes_on_the_results": {"notes": ["The highest energy at which Rb 4p holds most of the states is −7.99 eV, and the next band begins 1.45 eV above that."]}, "run_times": {"this_property": ["Our DFT code, r²SCAN+U single point with density of states (24 atoms, 45 k-points, 588-point k-mesh for the density of states, spin-polarised): 2.0 min on 16 vCPUs (AMD EPYC)."]}}